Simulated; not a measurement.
{"property": "migration barrier of a dopant or an impurity", "host": "GaAs", "host_structure": "zinc-blende", "guest": "Si", "defect": "interstitial Si", "charge": 0, "unpaired_electrons": 0, "choice_of_charge": "A rough first look in r²SCAN tried the charges +4, +2 and 0. This one was taken as the lowest of those over part of the gap. It needn't be the stable one at a given Fermi level.", "definition": "The highest point of the lowest path that was found on which the guest can travel without end in at least one direction, counted from the defect's lowest form (a form is a relaxed local minimum), at a fixed charge and spin. As for diffusion in equilibrium, the path needn't pass through that form, though a guest that starts there has to get out of it first. The guest may take a host atom's site while that atom stays beside it (within 3.3 Å for the lowest form, unless the path has a lower one, and about 4.7 Å on the way, or 0.3 Å more in the larger cell). It leaves out the energy to form the defect, and any trapping at others.", "method": "Plane-wave PAW DFT in our DFT code, on the host's r²SCAN lattice, with the supercell fixed and all atoms free. Forms were relaxed from many starts and joined by climbing-image elastic bands, in r²SCAN at 420 eV, in 64 sites with 2×2×2 k-points. The search then went on from its low forms and hops in 216 sites with one mean-value k-point. In all it took 162 relaxations and 109 bands in r²SCAN. r²SCAN's barrier is from single points on the deciding structures, at 520 eV with 2×2×2 k-points. HSE06's adds to each of those the change from r²SCAN to HSE06 in the 64-site cell, where both relaxed the forms and the bands. HSE06 had no search of its own. The barrier has no spin polarisation. Single points at 420 eV, with the searches' k-points, then tested the lowest form and the highest saddle against r²SCAN's triplet and, if that lay under 2.5 eV above, against a start with opposite spins. Warnings about magnetism can come from those. There is no zero-point, thermal, spin–orbit or added dispersion term.", "known_errors": "Against measured barriers of interstitials, r²SCAN missed 13 in covalent semiconductors, mostly silicon, by 0.11 eV on average (at worst 0.75 too low); 5 of H, Li and He in TiO₂, SnO₂ and In₂O₃ by 0.42 eV on average (at worst 1.15 too low); and 10 loosely measured ones, most in nitrides, by 0.43 eV on average (at worst 1.15 too low). HSE06 did about as well. None was of a halogen or in HfO₂, ZrO₂ or Al₂O₃, and a measured barrier can include trapping or be along a harder direction. The search can miss a lower form or path. A second one, with other random starts and twice the effort, moved 3 of 97 barriers by over 0.1 eV. VASP, on the same structures, came within 0.02 eV of 18 r²SCAN barriers of closed-shell defects in hosts with a gap, on average, and 0.11 at worst.", "migration_barrier_eV": {"r2SCAN": 0.75, "HSE06": 0.75}, "r2SCAN_barrier_is_for_travel": "in all three dimensions", "directions": {"about": "These are r²SCAN's as relaxed, and those by extent count from form A. Directions and planes are in the conventional cell, and stand for their equivalents, which together may span more dimensions than one path does. All but the lowest had a lighter search, and so are upper bounds.", "r2SCAN_barriers_by_extent_of_travel_eV": {"in all three dimensions": 0.75}, "if_it_never_rests_on_a_host_site": {"r2SCAN_barrier_eV": 0.61, "from_a_form_whose_r2SCAN_energy_is_eV": 0.14, "which_is": "Si between the sites. Nearest to the guest are 1 Ga at 2.26 Å, 2 As at 2.35 Å and 1 Ga at 2.48 Å."}}, "path": {"about": "Structures and energies here are r²SCAN's as relaxed, before the final single points, and energies count from form A. A letter stands for all of a form's copies by symmetry, and a hop may be taken either way. Up to five of the lowest forms are listed, with those on the path. Other atoms than those named may lie well off their sites.", "forms": {"A": {"r2SCAN_energy_eV": 0.0, "is": "Si on a site of As, with a displaced As atom 2.4 Å from it. Nearest to the guest are 3 Ga at 2.35 to 2.43 Å and 1 As at 2.38 Å."}, "B": {"r2SCAN_energy_eV": 0.14, "is": "Si between the sites. Nearest to the guest are 1 Ga at 2.26 Å, 2 As at 2.35 Å and 1 Ga at 2.48 Å."}, "C": {"r2SCAN_energy_eV": 0.25, "is": "Si 0.7 Å from a site of As, with a displaced As atom 2.2 Å from it. Nearest to the guest are 1 As at 2.21 Å and 2 Ga at 2.33 to 2.34 Å."}, "D": {"r2SCAN_energy_eV": 0.42, "is": "Si between the sites, with a displaced Ga atom 2.8 Å from it. Nearest to the guest are 3 As at 2.40 to 2.51 Å and 4 Ga at 2.83 to 2.99 Å."}, "E": {"r2SCAN_energy_eV": 0.45, "is": "Si on a site of As, with a displaced As atom 2.5 Å from it. Nearest to the guest are 4 Ga at 2.40 to 2.55 Å and 1 As at 2.55 Å."}, "F": {"r2SCAN_energy_eV": 0.7, "is": "Si between the sites. Nearest to the guest are 3 As at 2.42 Å and 4 Ga at 2.52 to 2.68 Å."}}, "hops": [{"hop": 1, "between": ["C", "A"], "largest_moves": "As by 1.1 Å and Si by 0.7 Å", "r2SCAN_energies_along_it_eV": [0.25, 0.28, 0.3, 0.15, 0.02]}, {"hop": 2, "between": ["C", "B"], "largest_moves": "Si by 1.6 Å and As by 1.4 Å", "r2SCAN_energies_along_it_eV": [0.29, 0.33, 0.47, 0.55, 0.48, 0.49, 0.4, 0.21, 0.13]}, {"hop": 3, "between": ["B", "F"], "largest_moves": "Si by 1.1 Å", "r2SCAN_energies_along_it_eV": [0.16, 0.22, 0.53, 0.75, 0.7], "is_the_highest": true}, {"hop": 4, "between": ["C", "C"], "largest_moves": "Si by 1.1 Å and As by 1.0 Å", "r2SCAN_energies_along_it_eV": [0.25, 0.32, 0.53, 0.56, 0.56, 0.36, 0.25]}], "a_sequence_of_hops_that_repeats": [1, 2, 3, 3, 2, 4, 1], "at_the_highest_saddle": "Nearest to the guest are 2 As at 2.35 Å, 2 Ga at 2.52 Å, 1 As at 2.58 Å and 2 Ga at 2.75 to 2.76 Å."}, "r2SCAN_as_relaxed_by_sites_in_the_supercell_eV": {"64": 0.63, "216": 0.75, "64, for the larger cell's form and saddle": 0.63}, "structures": {"about": "The cells are the host's r²SCAN ones. The atoms are those within 4.5 Å of the guest, in Å from it, as r²SCAN relaxed them. The saddle needn't lie beside the lowest form.", "space_group": "F-43m (216)", "conventional_cell_ang": [[5.667, 0.0, 0.0], [0.0, 5.667, 0.0], [0.0, 0.0, 5.667]], "supercell_ang": [[0.0, 0.0, 17.001], [17.001, 0.0, 0.0], [0.0, 17.001, 0.0]], "lowest_form": ["Si 0.00 0.00 0.00", "Ga -1.45 1.24 -1.38", "As -0.88 -0.43 2.16", "Ga 1.47 1.29 1.37", "Ga 1.28 -1.66 -1.23", "Ga -1.33 -2.56 1.46", "As -0.02 2.63 -2.80", "As 2.76 -0.27 -2.71", "As -2.86 2.67 0.02", "As 0.02 2.66 2.90", "As 2.91 2.70 0.03", "As -2.85 -0.21 -2.79", "As 2.80 -0.21 2.84", "As -0.02 -3.08 -2.77", "As 2.82 -3.10 0.06", "As -3.05 0.13 3.01", "As -2.95 -3.29 -0.08", "Ga 1.41 4.03 -1.38"], "highest_saddle": ["Si 0.00 0.00 0.00", "As -2.19 -0.37 0.76", "As 0.77 -0.39 -2.19", "Ga 1.51 -1.33 1.51", "Ga -0.73 -2.30 -0.75", "As 0.74 2.36 0.74", "Ga -0.79 1.10 2.40", "Ga 2.40 1.10 -0.79", "As 0.75 -3.52 0.72", "As 0.68 -0.42 3.62", "As 3.62 -0.43 0.67", "Ga -3.57 1.00 -0.72", "Ga -0.71 0.99 -3.58", "As -2.09 2.37 -2.11", "Ga -0.68 3.78 -0.69"]}, "warnings_in_any_run_including_those_set_aside": {"cutoff_below_recommended": "The cutoff of 420 eV is below the recommended 500 eV.", "barrier_in_doubt": "The path is highest at an end point, so it has no barrier, to the accuracy of force_tolerance.", "neb_end_point": "The last end point is at least 0.211 eV higher than another geometry on the same side of the energy maximum, so the barrier from this end point is underestimated.", "lost_moment": "An atom or the cell lost its initial magnetic moment."}, "run_times": ["a first look at one charge, with several r²SCAN relaxations side by side, in our DFT code (65 atoms): 1,129 s on 16 vCPUs (AMD EPYC).", "a stretch of the search, which is many r²SCAN relaxations and elastic bands, in our DFT code, 9 runs (65 atoms): 2,711 to 6,710 s each on 16 vCPUs (AMD EPYC).", "r²SCAN single point, in our DFT code, 2 runs (65 atoms): 70 to 80 s each on 16 vCPUs (AMD EPYC).", "a stretch of the search, which is many r²SCAN relaxations and elastic bands, in our DFT code, 6 runs (217 atoms): 3,285 to 7,096 s each on 32 vCPUs (AMD EPYC).", "r²SCAN single point, at the higher cutoff and on the finer mesh, in our DFT code, 5 runs (217 atoms): 588 to 610 s each on 16 vCPUs (AMD EPYC).", "relaxations in r²SCAN and then in HSE06, in our DFT code, 2 runs (65 atoms): 411 to 413 s each on 16 vCPUs (AMD EPYC).", "elastic bands in r²SCAN and then in HSE06, with their ends' relaxations, in our DFT code, 3 runs (65 atoms): 1,629 to 4,308 s each on 16 vCPUs (AMD EPYC).", "HSE06 single point, in our DFT code (65 atoms): 259 s on 16 vCPUs (AMD EPYC).", "r²SCAN single points that test a closed shell against spin-polarised states, in our DFT code (217 atoms): 752 s on 32 vCPUs (AMD EPYC).", "r²SCAN and HSE06 single points that test a closed shell against spin-polarised states, in our DFT code, 2 runs (65 atoms): 1,298 to 1,924 s each on 16 vCPUs (AMD EPYC)."]}